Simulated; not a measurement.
{"formula": "Pd3Au12In", "space_group": "P4/mmm", "property": "optical response and colour of a metal", "method": {"name": "r²SCAN", "program": "dft", "known_error": "In our tests on 21 metals, its reflectance near 633 nm missed the measured one by 4 percentage points in the median, but by 19 to 28 in copper, TiN and AuAl₂, and in an earlier test by 38 in VN."}, "notes": ["The spectrum is that of independent particles, without local fields or spin–orbit coupling. The free electrons' damping isn't calculated, but taken as 0.1 eV. The transitions between bands are smeared by 0.1 eV, and their lifetimes, which would smooth peaks and dips, are left out.", "A reflectance is a flat surface's at normal incidence, and the colour is that of its mirror reflection in daylight. They and ε are means over polarisations. The film is free-standing and has that mean ε, and the sunlight is AM1.5G. The sphere is far smaller than the wavelength, and a value for a range is a mean over photon energy.", "r²SCAN puts the filled d bands of Au too high, so any transitions from them begin too low, in a true metal by some tenths of an eV.", "The lowest plasmon is taken as the first energy at which ε₁ rises through zero with an ε₂ under 2, or under 5 if that zero is sharp."], "structure": {"cell": {"a": 4.143, "c": 16.029}, "sites": [["Pd", "1a", 0, 0, 0], ["Pd", "2g", 0, 0, 0.2463], ["Au", "1c", 0.5, 0.5, 0], ["Au", "1d", 0.5, 0.5, 0.5], ["Au", "2h", 0.5, 0.5, 0.2453], ["Au", "4i", 0, 0.5, 0.1229], ["Au", "4i", 0, 0.5, 0.3695], ["In", "1b", 0, 0, 0.5]], "relaxed_in": "r²SCAN", "starting_structure": "a calculated one from the Alexandria database"}, "values": {"unscreened_plasma_energy_of_free_electrons_eV": 6.35, "least_unscreened_plasma_energy_over_polarisations_eV": 6.02, "polarisation_of_plasmon_and_onset": "none, as they are those of the mean ε", "lowest_plasmon_eV": null, "interband_onset_eV": null, "reflectance_percent": {"450 nm": 53, "550 nm": 59, "633 nm": 67, "650 nm": 69}, "permittivity_at_633_nm": {"ε1": -10, "ε2": 11}, "interband_ε2": {"0.5 eV": 78, "0.75 eV": 40, "1 eV": 22, "1.25 eV": 16, "1.5 eV": 14, "2 eV": 10, "3 eV": 8.1, "5 eV": 5.3}, "plasmonic_quality_−ε1/ε2_at_633_nm": 0.94, "colour_CIELAB": {"L*": 82, "a*": 3, "b*": 7, "C*": 7}, "sunlight_absorbed_by_an_opaque_piece_percent": 28, "daylight_through_a_10_nm_film_percent": 36, "width_of_hyperbolic_range_eV": 0.0, "absorption_of_a_small_sphere_in_water_um2_per_um3": {"400 to 700 nm": 25, "700 to 1350 nm": 3.5}, "mean_interband_ε2_from_800_to_2500_nm": 29}, "ground_state": {"method": "r²SCAN", "program": "dft", "energy_above_hull_meV_per_atom": 43, "magnetic_order": "none"}, "notes_on_the_results": {"notes": ["The free electrons' plasma energy is 6.35 eV (6.5 across c and 6.0 along c). The mean ε₁ first rises through zero at 5.39 eV, but with an ε₂ of 5.0 that is too damped to count as a plasmon. With such a loss a zero counts only if its width is under a fifth of its energy, and this one's width is more than that energy. The mean ε has no plasmon up to 24 eV.", "The mean ε₂ of the transitions between bands is already over 1 at 0.3 eV, the lowest energy that is looked at, so no onset is given.", "At 633 nm, depending on the polarisation, it reflects 67% across c and 69% along c, a contrast of 2 points.", "The absorption of a small sphere of it in water has no strong, clear peak between 0.5 and 5 eV, but rises to 73 μm² per μm³ by 5 eV. The sphere's plasmon needs ε₁ near −3.5 and a small ε₂.", "From 5.30 eV to 5.49 eV, ε₁ is negative for one polarisation and positive for another. But to count as hyperbolic it has to be larger in size than ε₂ in both, and no such range is 0.05 eV wide. Within that stretch it comes nearest at 5.43 eV, where ε is 0.07 + 5.1i across c and −0.07 + 4.7i along c."]}, "run_times": {"this_property": ["r²SCAN single point with independent-particle optics (16 atoms, 256 k-points, 128-point k-mesh for the optics, 249 bands, k·p interpolation between the k-points): 9.0 min on 4 vCPUs (Intel Xeon)."]}}